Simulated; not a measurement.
{"formula": "NaLiSnF6", "space_group": "P-31c", "property": "refractive index and optical absorption", "method": {"name": "r²SCAN by independent particles, moved to HSE06's gap, without excitons, local fields, phonons or spin–orbit coupling", "program": "dft", "known_error": "In our tests on 54 crystals with direct gaps over 1.2 eV, it missed the refractive index measured below the gap by 3% on average, while Abbe numbers were about a quarter too high, and absorption near the edge was often only half the measured."}, "notes": ["The onsets rest on HSE06's gap, which is too narrow in such halides, and leave out excitons, which lower a real edge and so take back part of that error. In our tests on five, that gap lay from 1.5 eV under the measured edge of absorption to 0.3 above it.", "The remaining notes are on the crystal's structure and ground state.", "The gap of a halide in r²SCAN is typically 25 to 35% too narrow, by our tests."], "structure": {"cell": {"a": 5.239, "c": 9.75}, "sites": [["Na", "2b", 0, 0, 0], ["Li", "2c", "1/3", "2/3", 0.25], ["Sn", "2d", "2/3", "1/3", 0.25], ["F", "12i", 0.0078, 0.362, 0.6392]], "relaxed_in": "r²SCAN", "starting_structure": "a calculated one from the Alexandria database"}, "values": {"refractive_index_at_long_wavelengths": 1.4, "electronic_permittivity": 1.96, "refractive_index_at_589_nm": 1.41, "refractive_index_at_589_nm_by_polarisation": {"across c": 1.41, "along c": 1.39}, "birefringence_at_long_wavelengths": 0.018, "birefringence_at_589_nm": 0.018, "abbe_number": 91, "onset_of_direct_absorption_at_1_per_μm_eV": 8.07, "onset_above_band_gap_eV": 0.14, "onset_of_direct_absorption_at_10_per_μm_eV": 8.49, "direct_absorption_at_589_nm_per_μm": 0, "efficiency_of_an_ideal_solar_cell_0.5_μm_thick_by_direct_absorption_percent": 0.0}, "ground_state": {"method": "r²SCAN", "program": "dft", "energy_above_hull_meV_per_atom": 17, "magnetic_order": "none"}, "notes_on_the_results": {"notes": ["Every transition is moved up by 1.49 eV, which makes the least direct gap 8.00 eV, as in HSE06. The band gap in HSE06 is 7.92 eV, and without phonons nothing is absorbed between the two.", "The transition across r²SCAN's least direct gap, at Γ, is forbidden or nearly so: its Kane energy 2|p|²/m is under 0.01 eV. The first transition at that point whose mean Kane energy is 1 eV or more lies 0.06 eV higher.", "Some polarisation reaches 1 per μm at 8.04 eV, and at 8.17 eV all of them do, a spread of 0.13 eV. By axis, it is first reached at 8.17 eV across c and 8.04 eV along c.", "Up to 15 eV, the mean ε₂, smoothed by 0.1 eV, has peaks of 1.2 at 9.7 eV, 1.8 at 11.8 eV, 1.3 at 12.8 eV and 1.8 at 14.2 eV."]}, "run_times": {"this_property": ["HSE06 single point with band energies (18 atoms, 32 k-points, bands at 2 k-points): 12 s on 16 vCPUs (AMD EPYC).", "r²SCAN single point with independent-particle optics (18 atoms, 75 k-points, 127 bands, k·p interpolation between the k-points): 1.8 min on 4 vCPUs (Intel Xeon).", "r²SCAN single point with independent-particle optics (18 atoms, 75 k-points, 1 k-point for the optics, 39 empty bands): 27 s on 4 vCPUs (Intel Xeon).", "Together these used 12 vCPU-minutes."]}}